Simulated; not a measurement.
{"formula": "Na3TiCl6", "space_group": "P2_1/c", "property": "effective masses", "method": {"name": "r²SCAN+U without spin–orbit coupling or phonons, as the bare bands' conductivity masses, averaged over each edge's carriers at 300 K", "program": "The DFT code and BoltzTraP2 26.3.1"}, "notes": ["A carrier's mass is the harmonic mean over directions.", "The distance to the next band is the least at one k-point, among the states within 0.1 eV of the edge.", "A density-of-states mass is that of one band with both spins which would hold as many carriers.", "The moments are held in their order, which a real crystal may have lost at 300 K. Another order, even of nearly the same energy, can halve or double a heavy mass.", "Values are capped at 50 mₑ. A heavier mass is only rough, and the interpolation's noise can make it far too light.", "These masses can depend strongly on the U, and with the same U two codes differed by a quarter in one of our tests. Real carriers in such a crystal may hop as small polarons, which are left out.", "Coordinates of k are in the reciprocal axes of the conventional cell.", "The remaining notes are on the crystal's structure and ground state.", "In our tests on five chlorides and bromides, the gap in r²SCAN with a U was up to 1.5 eV too narrow.", "r²SCAN+U can choose the wrong magnetic order, or give one to a crystal that really has none.", "A U can give moments to a compound with one d electron that really has none, as it does the metal SrVO₃, and VO₂, whose ions really pair."], "caution": "Some of these results are doubtful; see the notes after them.", "structure": {"cell": {"a": 6.637, "b": 7.084, "c": 11.769, "beta": 123.78}, "sites": [["Na", "2a", 0, 0, 0], ["Na", "4e", 0.2099, 0.0857, 0.7445], ["Ti", "2d", 0.5, 0, 0.5], ["Cl", "4e", 0.1343, 0.1775, 0.4356], ["Cl", "4e", 0.2665, 0.7074, 0.4295], ["Cl", "4e", 0.4057, 0.0509, 0.2696]], "relaxed_in": "r²SCAN+U (U = 1.4 eV on Ti)", "starting_structure": "a calculated one from the Materials Project"}, "values": {"electron_mass_mₑ": 7.8, "electron_masses_by_direction_mₑ": {"at 4° from c": 5.6, "at 4° from the normal to the bc plane": 8.3, "along b": 12}, "electron_density_of_states_mass_mₑ": 3.6, "effective_density_of_conduction_states_at_300_K_per_cm3": 1.7e+20, "conduction_bottom_at": "Γ", "distance_to_the_next_conduction_band_of_its_spin_eV": 0.0, "distance_to_the_conduction_bottom_of_the_other_spin_eV": 0.66, "hole_mass_mₑ": 11, "hole_masses_by_direction_mₑ": {"at 3° from a": 5.4, "along b": 13, "at 3° from the normal to the ab plane": "over 50"}, "hole_density_of_states_mass_mₑ": 8.0, "effective_density_of_valence_states_at_300_K_per_cm3": 5.7e+20, "valence_top_at": "zone-boundary point k = (0, 0.5, 0)", "distance_to_the_next_valence_band_of_its_spin_eV": 0.0, "distance_to_the_valence_top_of_the_other_spin_eV": 1.73}, "ground_state": {"method": "r²SCAN+U", "program": "dft", "energy_above_hull_meV_per_atom": 2, "magnetic_order": "ferromagnetic", "kind_of_order_is_decided_in_this_method": false}, "notes_on_the_results": {"notes": ["Holes, whose edge lies at the zone-boundary point k = (0, 0.5, 0): 5.38 mₑ at 3° from a, 12.7 along b and 97 at 3° from the normal to the ab plane, with a harmonic mean of 10.9. Their density-of-states mass, that of one band with both spins which would hold as many carriers as all their valleys do, is 8.01 mₑ. Two bands of one spin meet at the edge. The other spin's edge lies about 1.73 eV lower.", "The remaining notes are on the crystal's structure and ground state.", "The magnetic order is undecided, since the lowest states are too close to rank with confidence.", "The gap depends on the order: in r²SCAN+U and on the same k-points, another state, with opposed spins and no net moment, has a gap that is 0.12 eV wider."], "on_the_method": {"known_error": "We have no test on magnets or on bands as narrow as its electrons' and holes', whose masses depend strongly on the functional and the U, and whose real carriers often hop as small polarons."}}, "run_times": {"this_property": ["r²SCAN+U single point with band energies, 6 runs (20 atoms, 96 k-points, spin-polarised): from 19 s (bands at 1 k-point) to 67 s (bands at 320 k-points) on 16 vCPUs (AMD EPYC), summing to 4.5 min.", "BoltzTraP2, band interpolation and Boltzmann transport (20 atoms, 6 bands, 281 irreducible k-points): 4 s on 4 vCPUs (AMD EPYC).", "Together these used 73 vCPU-minutes."]}}